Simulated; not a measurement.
{"series": "Monolayers with Al as an interstitial", "what_changes": "the host", "about": "These values are gathered from the members' own records, and the series may have further members that aren't given here. A pair of members is compared in the methods that have both. The methods disagree on it if two put it in opposite orders, each by more than any stated margin, and it's otherwise too close to tell if one is within that margin. Signs are counted likewise. A percentage is null where the mean size is within the margin. Agreement between methods doesn't show that they're right.", "quantities": [{"quantity": "the neutral defect's formation energy, with every element from its own phase, in eV", "methods_and_checks": ["Plane-wave DFT, of single defects or pairs in free-standing monolayers, in cells of 72 to 252 sites at Γ, with no spin–orbit coupling. Each charge's lowest shape and spin was searched for, and charged cells are corrected to a lone defect. HSE06, r²SCAN+rVV10 and rev-vdW-DF2 are relaxed on their own lattices. The screened hybrid, whose exact exchange follows the sheet's screening, is a single point on HSE06's structure. X_Y is X on a site of Y, v a vacancy, ad an adatom and i an interstitial. The levels missed their lab check, by about 15% of the gap against 12 that were measured on substrates, and ordered those no better than chance. HSE06's type of doping was right in 24 of 26 cases. No formation energy was checked against a measurement."], "members": [{"member": "Al_i in WS₂", "note": "At the charge 0 the same atoms were 2.8 eV lower as another defect, in HSE06, which isn't counted.", "HSE06": 5.38, "r²SCAN+rVV10": 5.33}, {"member": "Al_i in WSe₂", "note": "At the charge 0 the same atoms were 1.7 eV lower as another defect, in HSE06, which isn't counted.", "HSE06": 4.45, "r²SCAN+rVV10": 4.41, "rev-vdW-DF2": 4.35}, {"member": "Al_i in MoSe₂", "note": "At the charge 0 the same atoms were 1.4 eV lower as another defect, in HSE06, which isn't counted.", "HSE06": 3.7, "r²SCAN+rVV10": 3.76, "rev-vdW-DF2": 3.77}, {"member": "Al_i in MoTe₂", "HSE06": 1.51, "r²SCAN+rVV10": 1.66, "rev-vdW-DF2": 1.74}, {"member": "Al_i in InSe", "note": "At the charge 0 the same atoms were 1.6 eV lower as another defect, in HSE06, which isn't counted.", "HSE06": 2.42, "r²SCAN+rVV10": 2.4, "rev-vdW-DF2": 2.01}, {"member": "Al_i in HfS₂", "note": "A carrier spreads over the cell, so this value depends on the cell's size. In r²SCAN+rVV10 it moves by +0.12 eV from Γ to the zone's boundary. At the charge 0 the same atoms were 1.3 eV lower as another defect, in HSE06, which isn't counted.", "HSE06": 2.71, "r²SCAN+rVV10": 2.67, "rev-vdW-DF2": 2.28}, {"member": "Al_i in PtSe₂"}, {"member": "Al_i in SnS₂", "note": "A carrier spreads over the cell, so this value depends on the cell's size. In r²SCAN+rVV10 it moves by +0.18 eV from Γ to the zone's boundary. At the charge 0 the same atoms were 1.4 eV lower as another defect, in HSE06, which isn't counted.", "HSE06": 0.17, "r²SCAN+rVV10": 0.04, "rev-vdW-DF2": -0.46}]}, {"quantity": "the (+1/0) level, in eV above the middle of each method's own gap", "methods_and_checks": ["Plane-wave DFT, of single defects or pairs in free-standing monolayers, in cells of 72 to 252 sites at Γ, with no spin–orbit coupling. Each charge's lowest shape and spin was searched for, and charged cells are corrected to a lone defect. HSE06, r²SCAN+rVV10 and rev-vdW-DF2 are relaxed on their own lattices. The screened hybrid, whose exact exchange follows the sheet's screening, is a single point on HSE06's structure. X_Y is X on a site of Y, v a vacancy, ad an adatom and i an interstitial. The levels missed their lab check, by about 15% of the gap against 12 that were measured on substrates, and ordered those no better than chance. HSE06's type of doping was right in 24 of 26 cases. No formation energy was checked against a measurement."], "members": [{"member": "Al_i in WS₂", "note": "No such level was found in or near the gap."}, {"member": "Al_i in WSe₂", "note": "HSE06's gap is 2.08 eV. At the charge 0 the same atoms were 1.7 eV lower as another defect, in HSE06, which isn't counted.", "HSE06": -0.74, "screened hybrid": -0.65, "r²SCAN+rVV10": -0.63, "rev-vdW-DF2": -0.71}, {"member": "Al_i in MoSe₂", "note": "HSE06's gap is 1.98 eV. At the charge 0 the same atoms were 1.4 eV lower as another defect, in HSE06, which isn't counted. This interstitial is highly metastable, and pushes one of the host's atoms off its site at only some charges. Each form is the lowest that stayed inside the sheet, so its levels and its stable and mid-gap charges may join different centres, and depend on which forms count.", "HSE06": -0.63, "r²SCAN+rVV10": -0.53, "rev-vdW-DF2": -0.62}, {"member": "Al_i in MoTe₂", "note": "HSE06's gap is 1.57 eV.", "HSE06": -0.53, "screened hybrid": -0.44, "r²SCAN+rVV10": -0.44, "rev-vdW-DF2": -0.46}, {"member": "Al_i in InSe", "note": "HSE06's gap is 2.27 eV. At the charge +1 the same atoms were 0.3 eV lower as another defect, in r²SCAN+rVV10's rough search, which isn't counted. At the charge 0 the same atoms were 1.6 eV lower as another defect, in HSE06, which isn't counted. This interstitial is highly metastable, and pushes one of the host's atoms off its site at only some charges. Each form is the lowest that stayed inside the sheet, so its levels and its stable and mid-gap charges may join different centres, and depend on which forms count.", "HSE06": 0.28, "screened hybrid": 0.24, "r²SCAN+rVV10": 0.12, "rev-vdW-DF2": 0.24}, {"member": "Al_i in HfS₂", "note": "HSE06's gap is 2.18 eV. A carrier spreads over the cell, so this is a shallow, band-like level whose depth is mostly set by the cell's size, above all in the screened hybrid. In r²SCAN+rVV10 it moves by +0.05 eV from Γ to the zone's boundary. At the charge 0 the same atoms were 1.3 eV lower as another defect, in HSE06, which isn't counted.", "HSE06": 0.84, "screened hybrid": 0.87, "r²SCAN+rVV10": 0.6, "rev-vdW-DF2": 0.41}, {"member": "Al_i in PtSe₂", "note": "HSE06's gap is 1.98 eV.", "HSE06": -0.6, "screened hybrid": -0.53, "rev-vdW-DF2": -0.43}, {"member": "Al_i in SnS₂", "note": "HSE06's gap is 2.52 eV. A carrier spreads over the cell, so this is a shallow, band-like level whose depth is mostly set by the cell's size, above all in the screened hybrid. In r²SCAN+rVV10 it moves by +0.17 eV from Γ to the zone's boundary. At the charge +1 the same atoms were 1.3 eV lower as another defect, in r²SCAN+rVV10's rough search, though against the neutral state the counted one then gained most of that in the main cell. At the charge 0 the same atoms were 1.4 eV lower as another defect, in HSE06, which isn't counted.", "HSE06": 0.8, "screened hybrid": 0.86, "r²SCAN+rVV10": 0.55, "rev-vdW-DF2": 0.34}]}, {"quantity": "the (0/-1) level, in eV above the middle of each method's own gap", "methods_and_checks": ["Plane-wave DFT, of single defects or pairs in free-standing monolayers, in cells of 72 to 252 sites at Γ, with no spin–orbit coupling. Each charge's lowest shape and spin was searched for, and charged cells are corrected to a lone defect. HSE06, r²SCAN+rVV10 and rev-vdW-DF2 are relaxed on their own lattices. The screened hybrid, whose exact exchange follows the sheet's screening, is a single point on HSE06's structure. X_Y is X on a site of Y, v a vacancy, ad an adatom and i an interstitial. The levels missed their lab check, by about 15% of the gap against 12 that were measured on substrates, and ordered those no better than chance. HSE06's type of doping was right in 24 of 26 cases. No formation energy was checked against a measurement."], "members": [{"member": "Al_i in WS₂", "note": "HSE06's gap is 2.36 eV. At the charge 0 the same atoms were 2.8 eV lower as another defect, in HSE06, which isn't counted. At the charge -1 the same atoms were 0.5 eV lower as another defect, in r²SCAN+rVV10's rough search, which isn't counted.", "HSE06": 0.44, "screened hybrid": 0.43, "r²SCAN+rVV10": 0.43}, {"member": "Al_i in WSe₂", "note": "HSE06's gap is 2.08 eV. At the charge -1, r²SCAN+rVV10 has another shape or spin than HSE06, and rev-vdW-DF2 starts from that. At the charge 0 the same atoms were 1.7 eV lower as another defect, in HSE06, which isn't counted.", "HSE06": 0.19, "screened hybrid": 0.24, "r²SCAN+rVV10": 0.25, "rev-vdW-DF2": 0.18}, {"member": "Al_i in MoSe₂", "note": "HSE06's gap is 1.98 eV. At the charge 0 the same atoms were 1.4 eV lower as another defect, in HSE06, which isn't counted. This interstitial is highly metastable, and pushes one of the host's atoms off its site at only some charges. Each form is the lowest that stayed inside the sheet, so its levels and its stable and mid-gap charges may join different centres, and depend on which forms count.", "HSE06": 0.06, "screened hybrid": 0.09, "r²SCAN+rVV10": 0.2, "rev-vdW-DF2": 0.18}, {"member": "Al_i in MoTe₂", "note": "HSE06's gap is 1.57 eV.", "HSE06": 0.08, "screened hybrid": 0.08, "r²SCAN+rVV10": 0.15, "rev-vdW-DF2": 0.14}, {"member": "Al_i in InSe", "note": "HSE06's gap is 2.27 eV. At the charge 0 the same atoms were 1.6 eV lower as another defect, in HSE06, which isn't counted. At the charge -1 the same atoms were 0.4 eV lower as another defect, in HSE06, which isn't counted. This interstitial is highly metastable, and pushes one of the host's atoms off its site at only some charges. Each form is the lowest that stayed inside the sheet, so its levels and its stable and mid-gap charges may join different centres, and depend on which forms count.", "HSE06": 1.18, "screened hybrid": 1.22, "r²SCAN+rVV10": 1.07}, {"member": "Al_i in HfS₂", "note": "No such level was found in or near the gap."}, {"member": "Al_i in PtSe₂", "note": "HSE06's gap is 1.98 eV.", "HSE06": 0.53, "screened hybrid": 0.57, "r²SCAN+rVV10": 0.52, "rev-vdW-DF2": 0.5}, {"member": "Al_i in SnS₂", "note": "HSE06's gap is 2.52 eV. A carrier spreads over the cell at one of the two charges, so this value depends on the cell's size. At the charge 0 the same atoms were 1.4 eV lower as another defect, in HSE06, which isn't counted. At the charge -1 the same atoms were 0.7 eV lower as another defect, in r²SCAN+rVV10's rough search, which isn't counted.", "HSE06": 1.2, "screened hybrid": 1.21}], "agreement": {"margin": 0.1, "all methods": {"on_each_member's_sign": {"agree": 5, "disagree": 0, "too_close_to_tell": 2}, "on_each_pair's_order": {"agree": 16, "disagree": 0, "too_close_to_tell": 5}}, "screened hybrid against HSE06": {"on_each_member's_sign": {"agree": 5, "disagree": 0, "too_close_to_tell": 2}, "on_each_pair's_order": {"agree": 18, "disagree": 0, "too_close_to_tell": 3}, "mean_difference": 0.0229, "mean_absolute_difference_as_percent_of_the_mean_size": 4.9, "mean_absolute_difference_in_changes_between_members_as_percent_of_their_mean_size": 4.9}, "r²SCAN+rVV10 against HSE06": {"on_each_member's_sign": {"agree": 4, "disagree": 0, "too_close_to_tell": 2}, "on_each_pair's_order": {"agree": 11, "disagree": 0, "too_close_to_tell": 4}, "mean_difference": 0.0233, "mean_absolute_difference_as_percent_of_the_mean_size": 16.1, "mean_absolute_difference_in_changes_between_members_as_percent_of_their_mean_size": 21.7}, "rev-vdW-DF2 against HSE06": {"on_each_member's_sign": {"agree": 2, "disagree": 0, "too_close_to_tell": 2}, "on_each_pair's_order": {"agree": 3, "disagree": 0, "too_close_to_tell": 3}, "mean_difference": 0.035, "mean_absolute_difference_as_percent_of_the_mean_size": 25.6, "mean_absolute_difference_in_changes_between_members_as_percent_of_their_mean_size": 34.2}}}]}